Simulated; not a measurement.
{"material": "Au(001) on LiF(001) (rock salt structure)", "family": "metal films on oxides and halides", "design": {"metal": "Au(001)", "substrate": "LiF(001)"}, "interface": "Au(001) on LiF(001) (rock salt structure)", "metal_structure": "fcc", "model": "A clean film on a clean face, at 0 K. It is strained to a common cell with at least six of its atoms to a layer, and never to a smaller one or a multiple of that, even where the two lattices match, so it usually meets the face at many different sites. The work of adhesion is the work to part them, or twice the metal's surface energy if that is less. The contact angle follows from it by the Young–Dupré equation.", "method": "r²SCAN+rVV10 with PAW at 450 eV, in the DFT code. The learned potential PET-MAD searched for the face's reconstruction and the film's placing, and DFT relaxed the lowest that it found, with the ceramic's lower half held and the film's outer layers rigid. There is no dipole correction. Each material's crystal and surface energy, and an insulator's band edges, were calculated once beforehand, and aren't among this design's timed runs.", "check_against_measurements": {"summary": "The work of adhesion was compared with published wetting, mostly read at second hand (Harding 1970, Ogino 1973, Li 1992, Gladkikh 2015, and others). Nearly all is of liquid drops, whose works were divided by 0.78, the median ratio of the liquids' measured tensions to the calculated surface energies. On 46 pairs, changes were 0.73 J/m² off, against 0.84 for predicting none, but changes of substrate alone were no better than predicting none, and Fe, Co and Ni on silica came out about 1 J/m² too low. So the least change is supported only for a change of metal. A single contact angle, fitted to all pairs, does better, at 0.60. Pairs that reacted in the laboratory were left out, though some are allowed here, such as Ti on MgO. The angle was not scored, and the height and the barrier are unchecked. Three pairs that were found later, on Y₂O₃ and BaTiO₃, were missed by 0.4 to 0.6 J/m², and leave those figures nearly as they are. Only 16 of the listed crystals were compared, so the rest are unchecked, as are films of Sb, Bi and compounds.", "properties": {"work of adhesion": {"bar": "missed, with an error in a change of 0.73 J/m² where at most 0.45 was allowed, and 73% of signs right where 80% were needed", "least_change_taken_as_resolved": "0.8 J/m²"}}, "failed": {"a work of adhesion's change between two substrates": "an error in a change of 0.68 J/m², against a bar of 0.45 and 0.60 for predicting no change"}}, "work_of_adhesion_J_per_m2": 0.41, "work_to_part_J_per_m2": 0.41, "work_to_part_before_sides_relax_J_per_m2": 0.42, "work_to_part_by_PET_MAD_J_per_m2": 0.19, "given_back_as_sides_relax_J_per_m2": {"film": 0.0, "ceramic": 0.0}, "contact_angle_degrees": 135, "metal_surface_energy_J_per_m2": 1.39, "ceramic_surface_energy_mean_of_both_faces_J_per_m2": 0.54, "first_layer_above_highest_ceramic_atom_angstrom": 2.93, "first_layer_to_nearest_ceramic_atom": {"Au–F": {"least_angstrom": 2.96, "mean_angstrom": 3.18, "film_atoms": 9, "film_atoms_near_the_least": 8, "near_means_within_angstrom": 0.35}, "Au–Li": {"least_angstrom": 3.05, "mean_angstrom": 3.2, "film_atoms": 9, "film_atoms_near_the_least": 9, "near_means_within_angstrom": 0.35}}, "in_the_top_angstrom_of_a_cell_of_the_bare_face": "1 F and 1 Li", "area_angstrom2": 78.9, "film_principal_strains": [0.0214, 0.0214], "angle_as_laid_between_film_shortest_in_plane_bond_and_face_shortest_repeat_degrees": 18.4, "k_mesh": [3, 3, 1], "electron_barrier_with_HSE06_edges_eV": 7.01, "ceramic_HSE06_gap_on_its_mesh_eV": 11.8, "barrier_range_over_the_middle_atoms_eV": 0.05, "barrier_definition": "The bulk's HSE06 conduction edge, lined up on the electrostatic potential at the slab's middle atoms, less the slab's r²SCAN+rVV10 Fermi level. The range is the span of those atoms' line-ups. That span is between single sites of a thin, relaxed slab, and isn't the mean's error. In 173 test designs the innermost atoms alone moved the mean by at most about 0.25 eV.", "bulk_HSE06_and_r2SCAN_edges_seconds_on_16_CPUs": 9, "structure_relaxed_by_PET_MAD": {"cell_angstrom": [[2.81, 8.428, 0.0], [-8.428, 2.81, 0.0], [0.0, 0.0, 28.112]], "elements": ["F", "F", "F", "F", "F", "F", "F", "F", "F", "F", "Li", "Li", "Li", "Li", "Li", "Li", "Li", "Li", "Li", "Li", "F", "F", "F", "F", "F", "F", "F", "F", "F", "F", "Li", "Li", "Li", "Li", "Li", "Li", "Li", "Li", "Li", "Li", "F", "F", "F", "F", "F", "F", "F", "F", "F", "F", "Li", "Li", "Li", "Li", "Li", "Li", "Li", "Li", "Li", "Li", "F", "F", "F", "F", "F", "F", "F", "F", "F", "F", "Li", "Li", "Li", "Li", "Li", "Li", "Li", "Li", "Li", "Li", "F", "F", "F", "F", "F", "F", "F", "F", "F", "F", "Li", "Li", "Li", "Li", "Li", "Li", "Li", "Li", "Li", "Li", "Au", "Au", "Au", "Au", "Au", "Au", "Au", "Au", "Au", "Au", "Au", "Au", "Au", "Au", "Au", "Au", "Au", "Au", "Au", "Au", "Au", "Au", "Au", "Au", "Au", "Au", "Au", "Au", "Au", "Au", "Au", "Au", "Au", "Au", "Au", "Au"], "positions_angstrom": [[-4.215, 4.216, 5.5], [-4.215, 7.026, 5.5], [-4.215, 9.835, 5.5], [-1.405, 4.216, 5.5], [-1.405, 7.026, 5.5], [-4.215, 1.407, 5.5], [-7.024, 4.216, 5.5], [1.404, 4.216, 5.5], [1.404, 7.026, 5.5], [-1.405, 1.407, 5.5], [-5.619, 2.812, 5.559], [-5.619, 5.622, 5.559], [-5.619, 8.431, 5.559], [-2.809, 2.812, 5.559], [-2.809, 5.622, 5.559], [-2.809, 8.431, 5.559], [0.0, 0.003, 5.559], [0.0, 2.812, 5.559], [0.0, 5.622, 5.559], [0.0, 8.431, 5.559], [-5.619, 2.812, 7.512], [-5.619, 5.621, 7.512], [-5.619, 8.43, 7.512], [-2.809, 2.812, 7.512], [-2.809, 5.621, 7.512], [-2.809, 8.43, 7.512], [0.0, 0.002, 7.512], [0.0, 2.812, 7.512], [0.0, 5.621, 7.512], [0.0, 8.43, 7.512], [-4.214, 4.216, 7.5], [-4.214, 7.026, 7.5], [-4.214, 9.835, 7.5], [-1.404, 4.216, 7.5], [-1.404, 7.026, 7.5], [-4.214, 1.407, 7.5], [-7.023, 4.216, 7.5], [1.405, 4.216, 7.5], [1.405, 7.026, 7.5], [-1.404, 1.407, 7.5], [-4.214, 4.214, 9.497], [-4.214, 7.024, 9.497], [-4.214, 9.833, 9.497], [-1.405, 4.214, 9.497], [-1.405, 7.024, 9.497], [-4.214, 1.405, 9.497], [-7.024, 4.214, 9.497], [1.405, 4.214, 9.497], [1.405, 7.024, 9.497], [-1.405, 1.405, 9.497], [-5.619, 2.81, 9.497], [-5.619, 5.619, 9.497], [-5.619, 8.428, 9.497], [-2.81, 2.81, 9.497], [-2.81, 5.619, 9.497], [-2.81, 8.428, 9.497], [0.0, 0.0, 9.497], [0.0, 2.81, 9.497], [0.0, 5.619, 9.497], [0.0, 8.428, 9.497], [-5.624, 2.814, 11.512], [-5.622, 5.614, 11.517], [-5.622, 8.426, 11.511], [-2.805, 2.816, 11.519], [-2.804, 5.617, 11.51], [-2.809, 8.431, 11.505], [2.804, 8.434, 11.52], [0.001, 2.81, 11.529], [0.006, 5.618, 11.517], [0.004, 8.436, 11.512], [-4.216, 4.215, 11.484], [-4.216, 7.02, 11.485], [-4.222, 9.833, 11.485], [-1.402, 4.217, 11.487], [-1.403, 7.027, 11.484], [-1.409, 9.84, 11.484], [-7.03, 4.213, 11.488], [1.405, 4.211, 11.487], [1.402, 7.026, 11.484], [-1.409, 1.411, 11.488], [-4.215, 4.217, 13.544], [-4.206, 7.019, 13.524], [-4.225, 9.827, 13.53], [-1.393, 4.232, 13.57], [-1.4, 7.037, 13.524], [-1.416, 9.844, 13.53], [-7.033, 4.203, 13.574], [-7.009, 7.018, 13.567], [1.401, 7.028, 13.545], [-1.418, 1.42, 13.578], [-5.635, 2.794, 13.452], [-5.603, 5.604, 13.465], [-5.607, 8.415, 13.451], [-2.825, 2.831, 13.468], [-2.795, 5.638, 13.449], [-2.815, 8.429, 13.442], [2.788, 8.415, 13.469], [0.004, 2.813, 13.486], [0.015, 5.638, 13.464], [-0.022, 8.447, 13.453], [-5.529, 9.337, 16.548], [-2.72, 8.399, 16.559], [-8.34, 10.266, 16.547], [-6.474, 6.539, 16.526], [-3.66, 5.59, 16.548], [-9.294, 7.454, 16.525], [-4.578, 12.153, 16.52], [-1.782, 11.206, 16.545], [-7.396, 13.06, 16.517], [-6.459, 11.213, 18.525], [-3.659, 10.28, 18.53], [-0.84, 9.334, 18.529], [-7.414, 8.392, 18.526], [-4.603, 7.462, 18.531], [-1.787, 6.517, 18.53], [-8.344, 5.586, 18.52], [-5.538, 4.659, 18.525], [-2.718, 3.704, 18.524], [-5.533, 9.337, 20.562], [-2.723, 8.4, 20.562], [-8.342, 10.274, 20.562], [-6.469, 6.528, 20.562], [-3.66, 5.591, 20.562], [-9.279, 7.464, 20.562], [-4.596, 12.146, 20.562], [-1.787, 11.21, 20.562], [-7.406, 13.083, 20.562], [-6.469, 11.21, 22.612], [-3.66, 10.274, 22.612], [-0.85, 9.337, 22.612], [-7.406, 8.401, 22.612], [-4.596, 7.464, 22.612], [-1.787, 6.528, 22.612], [-8.342, 5.591, 22.612], [-5.533, 4.655, 22.612], [-2.723, 3.718, 22.612]]}, "structure_relaxed_by_DFT": {"cell_angstrom": [[2.81, 8.428, 0.0], [-8.428, 2.81, 0.0], [0.0, 0.0, 28.112]], "elements": ["F", "F", "F", "F", "F", "F", "F", "F", "F", "F", "Li", "Li", "Li", "Li", "Li", "Li", "Li", "Li", "Li", "Li", "F", "F", "F", "F", "F", "F", "F", "F", "F", "F", "Li", "Li", "Li", "Li", "Li", "Li", "Li", "Li", "Li", "Li", "F", "F", "F", "F", "F", "F", "F", "F", "F", "F", "Li", "Li", "Li", "Li", "Li", "Li", "Li", "Li", "Li", "Li", "F", "F", "F", "F", "F", "F", "F", "F", "F", "F", "Li", "Li", "Li", "Li", "Li", "Li", "Li", "Li", "Li", "Li", "F", "F", "F", "F", "F", "F", "F", "F", "F", "F", "Li", "Li", "Li", "Li", "Li", "Li", "Li", "Li", "Li", "Li", "Au", "Au", "Au", "Au", "Au", "Au", "Au", "Au", "Au", "Au", "Au", "Au", "Au", "Au", "Au", "Au", "Au", "Au", "Au", "Au", "Au", "Au", "Au", "Au", "Au", "Au", "Au", "Au", "Au", "Au", "Au", "Au", "Au", "Au", "Au", "Au"], "positions_angstrom": [[-4.215, 4.216, 5.5], [-4.215, 7.026, 5.5], [-4.215, 9.835, 5.5], [-1.405, 4.216, 5.5], [-1.405, 7.026, 5.5], [-4.215, 1.407, 5.5], [-7.024, 4.216, 5.5], [1.404, 4.216, 5.5], [1.404, 7.026, 5.5], [-1.405, 1.407, 5.5], [-5.619, 2.812, 5.559], [-5.619, 5.622, 5.559], [-5.619, 8.431, 5.559], [-2.809, 2.812, 5.559], [-2.809, 5.622, 5.559], [-2.809, 8.431, 5.559], [0.0, 0.003, 5.559], [0.0, 2.812, 5.559], [0.0, 5.622, 5.559], [0.0, 8.431, 5.559], [-5.619, 2.812, 7.512], [-5.619, 5.621, 7.512], [-5.619, 8.43, 7.512], [-2.809, 2.812, 7.512], [-2.809, 5.621, 7.512], [-2.809, 8.43, 7.512], [0.0, 0.002, 7.512], [0.0, 2.812, 7.512], [0.0, 5.621, 7.512], [0.0, 8.43, 7.512], [-4.214, 4.216, 7.5], [-4.214, 7.026, 7.5], [-4.214, 9.835, 7.5], [-1.404, 4.216, 7.5], [-1.404, 7.026, 7.5], [-4.214, 1.407, 7.5], [-7.023, 4.216, 7.5], [1.405, 4.216, 7.5], [1.405, 7.026, 7.5], [-1.404, 1.407, 7.5], [-4.214, 4.214, 9.497], [-4.214, 7.024, 9.497], [-4.214, 9.833, 9.497], [-1.405, 4.214, 9.497], [-1.405, 7.024, 9.497], [-4.214, 1.405, 9.497], [-7.024, 4.214, 9.497], [1.405, 4.214, 9.497], [1.405, 7.024, 9.497], [-1.405, 1.405, 9.497], [-5.619, 2.81, 9.497], [-5.619, 5.619, 9.497], [-5.619, 8.428, 9.497], [-2.81, 2.81, 9.497], [-2.81, 5.619, 9.497], [-2.81, 8.428, 9.497], [0.0, 0.0, 9.497], [0.0, 2.81, 9.497], [0.0, 5.619, 9.497], [0.0, 8.428, 9.497], [-5.623, 2.812, 11.496], [-5.622, 5.614, 11.5], [-5.622, 8.425, 11.495], [-2.806, 2.813, 11.501], [-2.806, 5.616, 11.495], [-2.81, 8.429, 11.488], [2.805, 8.433, 11.502], [0.0, 2.808, 11.507], [0.004, 5.616, 11.5], [0.003, 8.434, 11.496], [-4.213, 4.214, 11.5], [-4.213, 7.02, 11.498], [-4.218, 9.833, 11.498], [-1.4, 4.216, 11.5], [-1.401, 7.025, 11.498], [-1.405, 9.837, 11.499], [-7.026, 4.212, 11.499], [1.407, 4.211, 11.5], [1.405, 7.024, 11.501], [-1.406, 1.408, 11.499], [-4.213, 4.214, 13.515], [-4.207, 7.018, 13.496], [-4.222, 9.826, 13.5], [-1.395, 4.223, 13.531], [-1.399, 7.031, 13.498], [-1.412, 9.84, 13.501], [-7.031, 4.205, 13.536], [-7.014, 7.016, 13.529], [1.403, 7.025, 13.514], [-1.412, 1.414, 13.538], [-5.629, 2.799, 13.467], [-5.603, 5.609, 13.476], [-5.609, 8.416, 13.463], [-2.821, 2.821, 13.48], [-2.796, 5.631, 13.464], [-2.812, 8.428, 13.446], [2.799, 8.415, 13.48], [0.004, 2.81, 13.488], [0.011, 5.633, 13.477], [-0.013, 8.44, 13.467], [-5.525, 9.346, 16.473], [-2.723, 8.393, 16.495], [-8.35, 10.252, 16.471], [-6.478, 6.545, 16.454], [-3.679, 5.593, 16.476], [-9.305, 7.454, 16.452], [-4.578, 12.149, 16.449], [-1.776, 11.198, 16.47], [-7.404, 13.057, 16.447], [-6.464, 11.211, 18.4], [-3.658, 10.281, 18.408], [-0.84, 9.329, 18.407], [-7.415, 8.392, 18.402], [-4.61, 7.463, 18.41], [-1.792, 6.512, 18.41], [-8.347, 5.586, 18.391], [-5.541, 4.656, 18.402], [-2.722, 3.705, 18.401], [-5.537, 9.332, 20.367], [-2.727, 8.396, 20.367], [-8.346, 10.269, 20.367], [-6.473, 6.523, 20.367], [-3.664, 5.586, 20.367], [-9.283, 7.459, 20.367], [-4.6, 12.142, 20.367], [-1.791, 11.205, 20.367], [-7.41, 13.078, 20.367], [-6.473, 11.205, 22.417], [-3.664, 10.269, 22.417], [-0.854, 9.332, 22.417], [-7.41, 8.396, 22.417], [-4.6, 7.459, 22.417], [-1.791, 6.523, 22.417], [-8.346, 5.586, 22.417], [-5.537, 4.65, 22.417], [-2.727, 3.713, 22.417]]}, "run_times": ["search of a film's placings with PET-MAD (136 atoms): 57 s on 16 vCPUs (AMD EPYC).", "r²SCAN+rVV10 relaxation of a slab, 5 runs (36 to 136 atoms): 47 to 437 s each on 16 vCPUs (AMD EPYC, Intel Xeon).", "r²SCAN+rVV10 levels of a slab (136 atoms): 181 s on 16 vCPUs (Intel Xeon)."]}